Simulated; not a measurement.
{"formula": "RbScHBP2O9", "space_group": "P-1", "property": "elastic stiffness", "method": {"name": "r²SCAN, from the stresses under strains of about 1% with the atoms relaxed, at 0 K", "program": "dft", "known_error": "In our tests of r²SCAN on semiconductors and insulators without moments, the bulk modulus was typically 6% from the measured one (167 crystals), and the shear modulus 4%, mostly too high (57)."}, "notes": ["The constants are the independent ones, in Voigt's notation, with x along a and y in the plane of a and b.", "The first three moduli are a polycrystal's, as Hill's means of Reuss's and Voigt's bounds, and they give the sound speeds and the Debye temperature. The hydrostatic bulk modulus is a single crystal's, in the limit of zero pressure. The minimum conductivity is Cahill's estimate of what vibrations alone would carry in the same solid fully disordered, at high temperature, and isn't the crystal's.", "An elastically stable crystal can still have unstable vibrations.", "The remaining notes are on the crystal's structure and ground state.", "The gap in r²SCAN is typically 20 to 30% too narrow, by our tests."], "structure": {"cell": {"a": 5.34, "b": 8.437, "c": 8.39, "alpha": 87.62, "beta": 80.13, "gamma": 86.71}, "sites": [["Rb", "2i", 0.2231, 0.324, 0.1215], ["Sc", "2i", 0.2178, 0.8072, 0.2005], ["H", "2i", 0.0928, 0.8713, 0.5213], ["B", "2i", 0.3862, 0.7248, 0.5633], ["P", "2i", 0.2883, 0.9403, 0.8049], ["P", "2i", 0.3103, 0.4187, 0.6969], ["O", "2i", 0.042, 0.9987, 0.7445], ["O", "2i", 0.0664, 0.3556, 0.7912], ["O", "2i", 0.2151, 0.799, 0.4589], ["O", "2i", 0.2241, 0.8289, 0.954], ["O", "2i", 0.2486, 0.5982, 0.6649], ["O", "2i", 0.3777, 0.338, 0.531], ["O", "2i", 0.4488, 0.0733, 0.8381], ["O", "2i", 0.458, 0.8415, 0.6686], ["O", "2i", 0.468, 0.6029, 0.2101]], "relaxed_in": "r²SCAN", "starting_structure": "a measured one from the Crystallography Open Database"}, "values": {"bulk_modulus_GPa": 59.6, "shear_modulus_GPa": 35.4, "young_modulus_GPa": 88.6, "poisson_ratio": 0.25, "elastically_stable": true, "elastic_constants_GPa": {"C11": 120, "C12": 35.7, "C13": 39.4, "C22": 83.7, "C23": 53.8, "C33": 106, "C44": 40.6, "C55": 39.7, "C66": 49.4, "C14": -12.7, "C15": -1.2, "C16": -0.6, "C24": -11.4, "C25": 4.2, "C26": -4.3, "C34": -18.9, "C35": 9.8, "C36": -11.8, "C45": -1.4, "C46": -5.6, "C56": -5.2}, "density_g_per_cm3": 3.11, "hydrostatic_bulk_modulus_GPa": 56.1, "bulk_modulus_bounds_GPa": [56.1, 63.1], "shear_modulus_bounds_GPa": [32.7, 38.0], "universal_anisotropy_index": 0.94, "bulk_over_shear_modulus": 1.69, "young_moduli_along_x_y_z_GPa": [100, 54.0, 62.6], "linear_compressibilities_along_x_y_z_per_TPa": [5.03, 7.44, 5.36], "longitudinal_sound_speed_km_per_s": 5.86, "transverse_sound_speed_km_per_s": 3.37, "mean_sound_speed_km_per_s": 3.74, "debye_temperature_K": 482, "minimum_lattice_thermal_conductivity_W_per_m_K": 1.3}, "ground_state": {"method": "r²SCAN", "program": "dft", "energy_above_hull_meV_per_atom": 0, "magnetic_order": "none"}, "run_times": {"this_property": ["r²SCAN relaxation in a fixed cell for the elastic constants, 6 runs (30 atoms, 60 k-points): from 64 s to 2.9 min (both of those: 6 steps) on 4 vCPUs, summing to 12 min.", "r²SCAN relaxation in a fixed cell for the elastic constants, 4 runs (30 atoms, 60 k-points): from 27 s (8 steps) to 3.0 min (6 steps) on 16 vCPUs, summing to 5.4 min.", "r²SCAN relaxation in a fixed cell for the elastic constants, 3 runs (30 atoms, 60 k-points): from 4 s (6 steps) to 5 s (8 steps) on one H100 GPU, summing to 14 s.", "Together these used 2.3 vCPU-hours and 14 s of an H100."]}}